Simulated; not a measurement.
{"formula": "AgSn2As3", "space_group": "Cc", "property": "Bader charges", "method": {"name": "r²SCAN+rVV10, with Bader's analysis of the density", "program": "our DFT code", "known_error": "In our tests on over 100 crystals, our DFT code's and VASP's mean charges of an element differed by 0.01 e in the median, and by about 0.3 e at most, in perchlorates, where our DFT code's match a calculation with all the electrons."}, "notes": ["Sites are numbered by element in the order of the structure's list, and are given only where an element's atoms differ by 0.05 e or more.", "A Bader charge is not an oxidation state: in a salt it's usually smaller, and in an alloy it also counts how the atoms share the space.", "Our own script averages the atoms' charges, and gives any maximum of the density on a bond between two like atoms of a non-metal or metalloid to those atoms.", "Electrons between the atoms, as in an electride, count as an atom's unless the density has a maximum there.", "The values leave out spin–orbit coupling."], "caution": "The crystal's structure or ground state is in some doubt; see the notes after the results.", "structure": {"cell": {"a": 7.34, "b": 12.838, "c": 7.367, "beta": 108.94}, "sites": [["Ag", "4a", 0, 0.084, 0], ["Sn", "4a", 0.0039, 0.2505, 0.51], ["Sn", "4a", 0.0267, 0.4181, 0.012], ["As", "4a", 0.3727, 0.0805, 0.1315], ["As", "4a", 0.3876, 0.2508, 0.6277], ["As", "4a", 0.3981, 0.4192, 0.1368]], "relaxed_in": "r²SCAN+rVV10", "starting_structure": "a calculated one from the Alexandria database"}, "values": {"mean_charges_e": {"Ag": 0.1, "Sn": 0.79, "As": -0.56}, "charges_of_unlike_sites_e": {"As1": -0.58, "As2": -0.59, "As3": -0.5}, "mean_basin_volumes_Å3": {"Ag": 23.8, "Sn": 25.6, "As": 29.7}}, "ground_state": {"method": "r²SCAN+rVV10", "program": "our DFT code", "energy_above_hull_meV_per_atom": 39, "magnetic_order": "none"}, "notes_on_the_results": {"notes": ["The remaining notes are on the crystal's structure and ground state.", "The ground state's bands, in r²SCAN+rVV10, touch or overlap only slightly, and that functional can close a real gap."]}, "run_times": {"this_property": ["Our DFT code, r²SCAN+rVV10 single point with Bader charges (12 atoms, 5×5×5 k-mesh): 22 s on 16 vCPUs (AMD EPYC)."]}}